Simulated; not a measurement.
{"subject": "a clean grain boundary", "material": "Al (fcc)", "boundary": "Σ43 (761)[-111] symmetric tilt boundary", "method": "Plane-wave PAW DFT in our DFT code, at 0 K, without vibrations or spin–orbit coupling. The cell is a periodic bicrystal of 130 atoms, with two equivalent boundaries about 14 Å apart. r²SCAN relaxed its atoms (to 0.01 eV/Å, from a shaken start in place of the program's test for saddles) and its third vector, with the other two held at r²SCAN's bulk lattice. The boundary's energy is the bicrystal's excess over the perfect crystal, on the same k-points in the plane. The work of separation is the energy to part one boundary into two faces in the same repeat, so it has no plastic work and no larger reconstruction. The faces are as the cut leaves them, and may keep part of the boundary. r²SCAN relaxed the faces on a coarser mesh, and their energy is on the bicrystal's. The values in PBEsol and RPBE are single points on r²SCAN's structures, scaled evenly to each method's own bulk volume. The bicrystal's mesh has 44 k-points, a Gaussian smearing of 0.15 eV is extrapolated to none, and the smooth cutoff's middle is 450 eV in r²SCAN, 450 eV in PBEsol and 450 eV in RPBE. The search for lower electronic states was on for these energies.", "search": "Potentials only proposed the structures. 1,853 trials, many with annealing, varied the grains' slide and the boundary's number of atoms, in one coincidence cell alone. Most ran on the learned potential NEP89, and the learned potential PET-MAD ranked the best. The first two searches, which were independent, ended on the same energy. r²SCAN relaxed 4 candidates, and this is the lowest that ended soundly, or the simplest within 0.003 J/m² plus 0.7% of it. The cut is the weakest that the potential found among 110 flat and wavy ones, with the two weakest compared in r²SCAN.", "lab_check": "This sort missed its lab check, of clean boundaries in metals. The median of three of our higher-energy boundaries stood for a polycrystal. The energies were measured hot, and ours are at 0 K. Works of separation are unchecked.", "our_tests": "These are of samples from all our crystals. Of 62 boundaries searched again, about three times as long and from other seeds, 4 fell by 3 to 5% in energy and no other by over 1%. In 30, grains 1.7 times as thick changed the energy by 1.3% on average (at most 6.5%), and the excess volume by 0.03 Å (10% of its mean). Relaxing 13 again, with no symmetry and the program's own tolerances and test for saddles, left 12 within 0.5%, while one grain of the other transformed. On six, VASP's r²SCAN was within 3% of our DFT code's in the work of separation, and in the energy within 4%, or 0.003 J/m² for a twin of 0.02.", "doubts": ["Some of these results are doubtful; see the notes after them."], "geometry": {"relation": "The upper grain is the lower one turned by 180° about the boundary's normal.", "disorientation_deg": 15.2, "lower_grain's_directions": {"x": "[-111]", "y": "[5 -8 13]"}, "r²SCAN_lattice_constants_A": [3.995, 3.995, 3.995], "in_series": ["symmetric tilt about [-111], at 15.2° (the tilt angle, which is 0° on (110))"]}, "boundary_energy_J_m2": {"r²SCAN": 0.514, "PBEsol": 0.423, "RPBE": 0.375}, "work_of_separation_J_m2": {"r²SCAN": 1.75, "PBEsol": 1.92, "RPBE": 1.46}, "agreement": "The methods agree on the sign of the boundary's energy, and span 27% of r²SCAN's value. The methods agree on the sign of the work of separation, and span 26% of r²SCAN's value.", "r²SCAN_plain_faces": {"about": "r²SCAN relaxed the perfect crystal's slab, 14 Å thick or more and in its smallest repeat, at the flat cut on this plane that the potential found weakest. Where the grains' planes differ, it's the mean of their two slabs. The work to those faces is the work of that cleaving less the boundary's energy.", "work_of_cleaving_the_perfect_crystal_J_m2": 2.25, "work_of_separation_to_those_faces_J_m2": 1.74}, "r²SCAN_form": {"about": "A bond joins atoms within 3.41 Å. An atom is disturbed if its nearest shells, of twelve or more atoms, lie, as a root mean square, over a tenth of the shortest bond from their places in either grain. A hole's radius is the distance from its middle to the nearest nucleus. Counts are for one boundary.", "excess_volume_A3_per_A2": 0.32, "repeat_in_coincidence_cells": 1, "repeat's_area_A2": 74.0, "the_boundary's_plane_is": "a mirror", "disturbed_atoms_per_nm2": 25.7, "net_bonds_missing_per_nm2": 13.5, "bonds_cut_in_separation_per_nm2": 46.0, "shortest_distances_A": {"bicrystal": {"Al–Al": 2.58}, "bulk": {"Al–Al": 2.82}}, "roomiest_hole's_radius_A": {"bicrystal": 2.15, "bulk": 2.0}}, "r²SCAN_sites": {"about": "The 12 most disturbed of the boundary's unlike sites, and then the bulk's.", "columns": ["element", "height_over_the_boundary_A", "in_each_repeat", "bonds", "shortest_bond_A", "mean_bond_A", "voronoi_volume_A3"], "rows": [["Al", 0.0, 1, 9, 2.58, 2.74, 16.4], ["Al", 0.0, 1, 9, 2.75, 2.88, 19.3], ["Al", 0.0, 1, 11, 2.7, 2.77, 15.6], ["Al", 1.31, 2, 11, 2.62, 2.78, 15.8], ["Al", 0.0, 1, 11, 2.66, 2.93, 18.2], ["Al", 2.57, 2, 10, 2.58, 2.76, 16.4], ["Al", 1.79, 2, 11, 2.7, 2.9, 17.7], ["Al", 0.0, 1, 12, 2.82, 2.89, 17.1], ["Al", 2.69, 2, 11, 2.7, 2.79, 16.1], ["Al", 0.0, 1, 12, 2.83, 2.85, 16.4], ["Al", 0.0, 1, 12, 2.8, 2.82, 15.9], ["Al", 3.44, 2, 11, 2.75, 2.87, 17.4], ["Al", "bulk", null, 12, 2.82, 2.82, 15.9]]}, "r²SCAN_other_forms": [{"repeat_in_coincidence_cells": 1, "boundary_energy_J_m2": 0.582, "excess_volume_A3_per_A2": 0.41}], "r²SCAN_structure": {"about": "The relaxed bicrystal, in Cartesian Å. One boundary lies at z = 14.32, and the other at about 0.", "cell": [[6.919, 0.0, 0.0], [2.306, 10.694, 0.0], [0.0, 0.0, 28.635]], "atoms": ["Al 2.22 3.91 0.00", "Al 6.92 0.77 0.00", "Al 4.62 9.82 0.00", "Al 4.61 2.42 0.00", "Al 6.59 5.46 0.00", "Al 6.95 8.18 0.00", "Al 2.31 6.57 0.00", "Al 4.68 7.30 1.31", "Al 2.33 8.96 1.38", "Al 6.93 10.59 1.42", "Al 2.31 1.52 1.48", "Al 6.89 3.14 1.59", "Al 4.50 4.65 1.79", "Al 2.33 6.37 2.57", "Al 6.96 8.00 2.69", "Al 4.63 9.64 2.80", "Al 6.93 0.58 2.89", "Al 4.60 2.17 3.02", "Al 2.26 3.74 3.22", "Al 6.85 5.35 3.44", "Al 4.64 7.01 3.97", "Al 2.33 8.66 4.14", "Al 6.93 10.28 4.25", "Al 2.31 1.19 4.40", "Al 6.90 2.80 4.57", "Al 4.58 4.39 4.78", "Al 2.31 6.01 5.22", "Al 6.94 7.64 5.42", "Al 4.63 9.27 5.59", "Al 6.92 0.20 5.75", "Al 4.60 1.81 5.91", "Al 2.29 3.41 6.10", "Al 6.90 5.03 6.33", "Al 4.63 6.65 6.71", "Al 2.32 8.27 6.92", "Al 6.92 9.89 7.07", "Al 2.30 0.81 7.24", "Al 6.90 2.43 7.40", "Al 4.60 4.04 7.61", "Al 2.33 5.67 7.99", "Al 6.94 7.28 8.21", "Al 4.62 8.89 8.41", "Al 2.30 10.49 8.57", "Al 4.60 1.42 8.72", "Al 2.29 3.05 8.89", "Al 6.92 4.68 9.10", "Al 4.64 6.31 9.54", "Al 2.33 7.90 9.75", "Al 6.92 9.50 9.92", "Al 2.29 0.42 10.06", "Al 6.90 2.03 10.18", "Al 4.59 3.69 10.35", "Al 2.37 5.35 10.88", "Al 6.97 6.95 11.10", "Al 4.62 8.53 11.30", "Al 2.30 10.11 11.43", "Al 4.59 1.05 11.52", "Al 2.27 2.70 11.62", "Al 6.89 4.32 11.74", "Al 4.73 6.04 12.53", "Al 2.33 7.55 12.73", "Al 6.92 9.18 12.84", "Al 2.30 0.10 12.90", "Al 6.90 1.73 12.93", "Al 4.54 3.39 13.01", "Al 7.01 6.78 14.32", "Al 2.31 9.92 14.32", "Al 4.61 0.88 14.32", "Al 4.61 8.28 14.32", "Al 2.64 5.23 14.32", "Al 2.27 2.51 14.32", "Al 6.92 4.12 14.32", "Al 4.54 3.39 15.63", "Al 6.90 1.73 15.70", "Al 2.30 0.10 15.73", "Al 6.92 9.18 15.80", "Al 2.33 7.55 15.91", "Al 4.73 6.04 16.10", "Al 6.89 4.32 16.89", "Al 2.27 2.70 17.01", "Al 4.59 1.05 17.12", "Al 2.30 10.11 17.21", "Al 4.62 8.53 17.34", "Al 6.97 6.95 17.53", "Al 2.37 5.35 17.76", "Al 4.59 3.69 18.29", "Al 6.90 2.03 18.46", "Al 2.29 0.42 18.57", "Al 6.92 9.50 18.72", "Al 2.33 7.90 18.89", "Al 4.64 6.31 19.10", "Al 6.92 4.68 19.54", "Al 2.29 3.05 19.74", "Al 4.60 1.42 19.91", "Al 2.30 10.49 20.07", "Al 4.62 8.89 20.23", "Al 6.94 7.28 20.42", "Al 2.33 5.67 20.64", "Al 4.60 4.04 21.02", "Al 6.90 2.43 21.23", "Al 2.30 0.81 21.39", "Al 6.92 9.89 21.56", "Al 2.32 8.27 21.72", "Al 4.63 6.65 21.93", "Al 6.90 5.03 22.31", "Al 2.29 3.41 22.53", "Al 4.60 1.81 22.73", "Al 6.92 0.20 22.89", "Al 4.63 9.27 23.04", "Al 6.94 7.64 23.21", "Al 2.31 6.01 23.41", "Al 4.58 4.39 23.85", "Al 6.90 2.80 24.07", "Al 2.31 1.19 24.23", "Al 6.93 10.28 24.38", "Al 2.33 8.66 24.49", "Al 4.64 7.01 24.67", "Al 6.85 5.35 25.20", "Al 2.26 3.74 25.42", "Al 4.60 2.17 25.61", "Al 6.93 0.58 25.74", "Al 4.63 9.64 25.84", "Al 6.96 8.00 25.94", "Al 2.33 6.37 26.06", "Al 4.50 4.65 26.85", "Al 6.89 3.14 27.04", "Al 2.31 1.52 27.15", "Al 6.93 10.59 27.22", "Al 2.33 8.96 27.25", "Al 4.68 7.30 27.32"]}, "notes_on_the_results": {"doubts": ["With all its atoms free, the cleaved cell's thin grains or its second boundary changed, and r²SCAN's work of separation was 1.40 J/m². So the half of it around that boundary was held, which can leave the work a few per cent high."]}, "run_times": ["search for the boundary's low forms, on the learned potential NEP89 (in LAMMPS) and the learned potential PET-MAD, 2 runs: 639 to 704 s each on 16 vCPUs (AMD EPYC, Intel Xeon).", "r²SCAN relaxation of the bulk, in our DFT code (1 atoms): 8 s on 16 vCPUs (AMD EPYC).", "r²SCAN relaxation of one form of the boundary, with single points of it and of the perfect crystal, in our DFT code, 3 runs (130 atoms): 70 to 207 s each on 32 vCPUs (AMD EPYC, AMD EPYC 9755).", "r²SCAN relaxation of one form of the boundary, with single points of it and of the perfect crystal, in our DFT code (126 atoms): 701 s on 16 vCPUs (Intel Xeon).", "r²SCAN single points of the bicrystal and the perfect crystal, in our DFT code, 2 runs (130 atoms): 95 to 195 s each on 32 vCPUs (AMD EPYC, AMD EPYC 9755).", "search for the weakest cut, on the learned potential PET-MAD, 2 runs (130 atoms): 150 to 159 s each on 16 vCPUs (AMD EPYC).", "r²SCAN relaxation and single point of the cleaved cell, in our DFT code, 4 runs (130 atoms): 155 to 303 s each on 32 vCPUs (AMD EPYC, AMD EPYC 9755, Intel Xeon).", "PBEsol relaxation of the bulk, in our DFT code (1 atoms): 8 s on 16 vCPUs (AMD EPYC).", "PBEsol single points of the bicrystal and the perfect crystal, in our DFT code (130 atoms): 58 s on 32 vCPUs (AMD EPYC).", "PBEsol single point of the cleaved cell, in our DFT code (130 atoms): 186 s on 32 vCPUs (Intel Xeon).", "RPBE relaxation of the bulk, in our DFT code (1 atoms): 9 s on 16 vCPUs (AMD EPYC).", "RPBE single points of the bicrystal and the perfect crystal, in our DFT code (130 atoms): 76 s on 32 vCPUs (Intel Xeon).", "RPBE single point of the cleaved cell, in our DFT code (130 atoms): 158 s on 32 vCPUs (Intel Xeon).", "search for the perfect crystal's weakest flat cut, on the learned potential PET-MAD (66 atoms): 35 s on 8 vCPUs (AMD EPYC).", "r²SCAN relaxation and single point of the cleaved cell, in our DFT code (66 atoms): 113 s on 16 vCPUs (AMD EPYC)."]}